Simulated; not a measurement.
{"formula": "CsTlCuCl6", "space_group": "C2", "property": "relaxed structure and formation energy", "method": {"name": "r²SCAN+U+rVV10 (U = 3 eV on Cu)", "program": "dft", "known_error": "On oxides, oxysalts and halides of mono- and divalent Cu in our tests, each left out of the fit of its elements' energies, it missed measured formation enthalpies by 0.02 eV per atom on average. Its competing phases and elements may have used any of our builds. Put on one zero, their energies agreed within 0.13 meV per atom in nine of ten, but about one magnetic run in fifty ended in another state."}, "notes": ["The values with spin–orbit coupling rest on a further run, with no atom moved and the spins started along c. All the others leave it out.", "The hull is built from a list of measured and predicted phases of these elements, in the same method. Most of those were relaxed by a learned potential and then loosely by DFT, which in a few left the potential's cell as it was.", "The energies of the metals with a U, and of O₂, F₂ and Cl₂, each have a shift that is fitted to measured formation enthalpies.", "A label such as Cl1 counts that element's sites, in the structure's order.", "The formation energy is relative to bcc Cs, hcp Tl, Cu's fitted energy and Cl₂'s fitted energy.", "Our list of phases has no other structure of this formula, so none was compared.", "In our tests on five chlorides and bromides, the gap in r²SCAN with a U was up to 1.5 eV too narrow.", "r²SCAN+U+rVV10 can choose the wrong magnetic order, or give one to a crystal that really has none.", "Where Cu is beyond divalent, the gap and the moments can be false: r²SCAN with a U gave both to LaCuO₃, whose films are paramagnetic metals (Wang et al., arXiv:2504.07369, 2025)."], "caution": "Some of these results are doubtful; see the notes after them.", "values": {"formation_energy_eV_per_atom": -1.143, "energy_above_hull_meV_per_atom": 51, "band_gap_eV": 1.59, "gap_is_direct": false, "least_direct_gap_eV": 1.89, "density_g_per_cm3": 3.59, "volume_Å3_per_atom": 31.52, "magnetic_order": "ferromagnetic", "kind_of_order_is_decided_in_this_method": false, "net_moment_μB_per_formula_unit": 1.0, "formation_energy_with_spin_orbit_eV_per_atom": -1.134, "band_gap_with_spin_orbit_eV": 1.59, "dimensions_of_bonding": 3, "is_polar": true, "nearest_neighbours_Å": {"Cu–Cl": 2.29, "Tl–Cl": 2.51, "Cs–Cl": 3.38}, "neighbours": {"Cs": "8 Cl (6 at 3.38 to 3.53 and 2 at 4.14 Å)", "Tl": "6 Cl (2 at 2.51, 2 at 2.65 and 2 at 2.66 Å) [TlCl₆ octahedron, angles 74 to 110°]", "Cu": "6 Cl (2 at 2.29, 2 at 2.30 and 2 at 2.89 Å) [CuCl₆ octahedron, uneven bonds, angles 85 to 98°]", "Cl1": "1 Cu at 2.29 Å, 1 Tl at 2.65 Å (Cu–Cl–Tl 98°) and 1 Cs at 3.39 Å", "Cl2": "1 Tl at 2.51 Å, 1 Cu at 2.89 Å (Tl–Cl–Cu 89°) and 2 Cs at 3.53 and 4.14 Å", "Cl3": "1 Cu at 2.30 Å, 1 Tl at 2.66 Å (Cu–Cl–Tl 99°) and 1 Cs at 3.38 Å"}, "shortest_distances_of_other_pairs_Å": {"Tl–Cu": 3.74}, "lowest_mixture_of_other_formulas": [{"formula": "Cs3Tl2Cl9", "space_group": "R-3c", "share_of_atoms": 0.518, "formation_energy_eV_per_atom": -1.575, "structure_is_from": "the Materials Project"}, {"formula": "CuCl2", "space_group": "C2/m", "share_of_atoms": 0.333, "formation_energy_eV_per_atom": -0.754, "structure_is_from": "the Materials Project"}, {"formula": "TlCl3", "space_group": "C2/m", "share_of_atoms": 0.148, "formation_energy_eV_per_atom": -0.855, "structure_is_from": "the Materials Project"}], "energy_above_that_mixture_meV_per_atom": 51}, "structure": {"cell": {"a": 6.882, "b": 10.686, "c": 7.759, "beta": 96.04}, "sites": [["Cs", "2a", 0, 0, 0], ["Tl", "2b", 0, 0.3554, 0.5], ["Cu", "2b", 0, 0.7056, 0.5], ["Cl", "4c", 0.1311, 0.5531, 0.6836], ["Cl", "4c", 0.1898, 0.2205, 0.7227], ["Cl", "4c", 0.1779, 0.8543, 0.6626]], "relaxed_in": "r²SCAN+U+rVV10 (U = 3 eV on Cu)", "before_relaxation": {"source": "a calculated one from the Alexandria database", "space_group": "C2", "cell": {"a": 7.394, "b": 10.873, "c": 7.693, "beta": 98.54}, "sites": [["Cs", "2a", 0, 0, 0], ["Tl", "2b", 0, 0.3661, 0.5], ["Cu", "2b", 0, 0.7161, 0.5], ["Cl", "4c", 0.1058, 0.5666, 0.6977], ["Cl", "4c", 0.1752, 0.2392, 0.7414], ["Cl", "4c", 0.1845, 0.8615, 0.6525]]}}, "notes_on_the_results": {"notes": ["DFT reaches this structure both by itself and after a learned potential has taken the relaxation's first steps. No distortion of lower symmetry was looked for, except any that an order of spins or orbitals brings, so the crystal may be unstable against one.", "Another state ties with parallel spins, which are shown by convention.", "The lowest orders that were compared lie within 1 meV per magnetic atom of each other, so in this method the crystal would order only below about 10 K, if at all, unless other pairs of spins couple more strongly.", "Through its 6 Cl, Tl shares edges with 3 Cu. Through its 6 Cl, Cu shares edges with 3 Tl. That count leaves out Cs.", "The magnetic order is undecided, since the lowest states are too close to rank with confidence.", "The gap depends on the order: in r²SCAN+U+rVV10 and on the same k-points, another state, with opposed spins and no net moment, has a gap that is 0.11 eV wider.", "Occupations of the d shells' natural orbitals, out of 1 for each spin, with U = 3 eV on Cu: Cu, majority 1.00 × 3, 0.99 × 2 and minority 1.00 × 3, 0.99, 0.45.", "The electrons with a U may settle in several states, and this is the lowest that a search found in this cell.", "The band gap runs from the top of the valence bands at Γ in the majority spin to the bottom of the conduction bands at a point near k = (0.04, 0.67, −0.5) in the other. The least direct gap within one spin lies at a point near k = (0.12, 0.57, 0.42). Here k is in the reciprocal axes of the conventional cell."]}, "run_times": {"relaxation_and_ground_state": ["The learned potential PET-MAD, first guess at the structure, which DFT may not use (9 atoms): 9 s on 4 vCPUs (AMD EPYC).", "r²SCAN+U+rVV10 single point, 17 runs: from 14 s (9 atoms, 3×3×3 k-mesh, light settings) to 50 s (9 atoms, 64 k-points, spin-polarised, light settings) on 4 vCPUs (Intel Xeon), summing to 8.0 min.", "r²SCAN+U+rVV10 single point, 8 runs (spin-polarised): from 10 s (18 atoms, 12 k-points, light settings) to 35 s (18 atoms, 90 k-points) on 16 vCPUs (Intel Xeon), summing to 2.5 min.", "r²SCAN+U+rVV10 search for the lowest filling of the orbitals, 3 runs (9 atoms, spin-polarised, light settings): from 31 s (12 k-points) to 59 s (8 k-points) on 4 vCPUs (Intel Xeon), summing to 2.4 min.", "r²SCAN+U+rVV10 relaxation, 3 runs (9 atoms, spin-polarised): from 9 s (3×3×3 k-mesh, 2 steps) to 23 s (30 k-points, 6 steps) on 16 vCPUs (Intel Xeon), summing to 54 s.", "r²SCAN+U+rVV10 single point with band energies, 3 runs (9 atoms, 180 k-points, spin-polarised): from 28 s (bands at 15 k-points) to 35 s (bands at 85 k-points) on 16 vCPUs (Intel Xeon), summing to 93 s.", "r²SCAN+U+rVV10 single point with band energies (9 atoms, 3×3×3 k-mesh, bands at 18 k-points, spin-polarised): 22 s on 4 vCPUs (Intel Xeon).", "r²SCAN+U+rVV10+SOC single point with band energies (9 atoms, 3×3×3 k-mesh, bands at 18 k-points): 27 s on 16 vCPUs (Intel Xeon).", "Together these used 2.2 vCPU-hours."]}}